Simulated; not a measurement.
{"formula": "C17H14CuN5S", "space_group": "P-1", "property": "electric field gradients and quadrupole couplings", "method": {"name": "r²SCAN+rVV10", "program": "dft", "known_error": "In our tests on 74 crystals, 83 quadrupole couplings of various elements lay typically 10% from the measured ones, and within 25% four times in five, though small ones can be far off."}, "notes": ["The gradients are for atoms at rest. Vzz is the tensor's principal value of largest size. A coupling is the size of eQVzz/h, for the isotope's tabulated quadrupole moment Q (Stone, IAEA, INDC(NDS)-0833, 2021). A site's number counts its element's sites in the structure's order.", "Our tests had no ²H, and no ¹⁴N in a molecule. Where water or a CH₃, NH₃ or NH₄ group turns, a measured coupling is an average, and can be far smaller.", "The remaining notes are on the crystal's structure and ground state.", "r²SCAN+rVV10 puts Cu's and Ag's filled d levels too high, so such a compound's gap is typically 0.6 to 1.1 eV too narrow, and can close."], "values": {"sites": {"Cu": {"Vzz_1e21_V_per_m2": 4.86, "asymmetry": 0.02, "Vzz_axis": "at 65° to its shortest bond (to N)", "isotope": "63Cu", "quadrupole_coupling_size_MHz": 25.9, "highest_NQR_line_MHz": 12.9}, "C1": {"Vzz_1e21_V_per_m2": 2.46, "asymmetry": 0.25}, "C2": {"Vzz_1e21_V_per_m2": 2.04, "asymmetry": 0.35}, "C3": {"Vzz_1e21_V_per_m2": -2.2, "asymmetry": 0.31}, "C4": {"Vzz_1e21_V_per_m2": -2.64, "asymmetry": 0.21}, "C5": {"Vzz_1e21_V_per_m2": 2.69, "asymmetry": 0.04}, "C6": {"Vzz_1e21_V_per_m2": -2.18, "asymmetry": 0.34}, "C7": {"Vzz_1e21_V_per_m2": 2.66, "asymmetry": 0.06}, "C8": {"Vzz_1e21_V_per_m2": -2.66, "asymmetry": 0.33}, "C9": {"Vzz_1e21_V_per_m2": -2.36, "asymmetry": 0.21}, "C10": {"Vzz_1e21_V_per_m2": 2.63, "asymmetry": 0.05}, "C11": {"Vzz_1e21_V_per_m2": -2.63, "asymmetry": 0.21}, "C12": {"Vzz_1e21_V_per_m2": 2.82, "asymmetry": 0.17}, "C13": {"Vzz_1e21_V_per_m2": 2.24, "asymmetry": 0.33}, "C14": {"Vzz_1e21_V_per_m2": 2.52, "asymmetry": 0.13}, "C15": {"Vzz_1e21_V_per_m2": 3.22, "asymmetry": 0.41}, "C16": {"Vzz_1e21_V_per_m2": -2.77, "asymmetry": 0.06}, "C17": {"Vzz_1e21_V_per_m2": 3.26, "asymmetry": 0.4}, "N1": {"Vzz_1e21_V_per_m2": -5.16, "asymmetry": 0.52, "isotope": "14N", "quadrupole_coupling_size_MHz": 2.55, "highest_NQR_line_MHz": 2.25}, "N2": {"Vzz_1e21_V_per_m2": -5.2, "asymmetry": 0.58, "isotope": "14N", "quadrupole_coupling_size_MHz": 2.57, "highest_NQR_line_MHz": 2.3}, "N3": {"Vzz_1e21_V_per_m2": -6.61, "asymmetry": 0.11, "isotope": "14N", "quadrupole_coupling_size_MHz": 3.27, "highest_NQR_line_MHz": 2.54}, "N4": {"Vzz_1e21_V_per_m2": -6.41, "asymmetry": 0.13, "isotope": "14N", "quadrupole_coupling_size_MHz": 3.17, "highest_NQR_line_MHz": 2.48}, "N5": {"Vzz_1e21_V_per_m2": -3.31, "asymmetry": 0.06, "isotope": "14N", "quadrupole_coupling_size_MHz": 1.64, "highest_NQR_line_MHz": 1.25}, "H1": {"Vzz_1e21_V_per_m2": 2.94, "asymmetry": 0.07, "isotope": "2H", "quadrupole_coupling_size_MHz": 0.203, "highest_NQR_line_MHz": 0.156}, "H2": {"Vzz_1e21_V_per_m2": 2.95, "asymmetry": 0.05, "isotope": "2H", "quadrupole_coupling_size_MHz": 0.204, "highest_NQR_line_MHz": 0.155}, "H3": {"Vzz_1e21_V_per_m2": 2.9, "asymmetry": 0.08, "isotope": "2H", "quadrupole_coupling_size_MHz": 0.201, "highest_NQR_line_MHz": 0.154}, "H4": {"Vzz_1e21_V_per_m2": 2.74, "asymmetry": 0.1, "isotope": "2H", "quadrupole_coupling_size_MHz": 0.19, "highest_NQR_line_MHz": 0.147}, "H5": {"Vzz_1e21_V_per_m2": 2.87, "asymmetry": 0.07, "isotope": "2H", "quadrupole_coupling_size_MHz": 0.198, "highest_NQR_line_MHz": 0.152}, "H6": {"Vzz_1e21_V_per_m2": 2.85, "asymmetry": 0.07, "isotope": "2H", "quadrupole_coupling_size_MHz": 0.197, "highest_NQR_line_MHz": 0.151}, "H7": {"Vzz_1e21_V_per_m2": 2.88, "asymmetry": 0.1, "isotope": "2H", "quadrupole_coupling_size_MHz": 0.199, "highest_NQR_line_MHz": 0.154}, "H8": {"Vzz_1e21_V_per_m2": 2.68, "asymmetry": 0.07, "isotope": "2H", "quadrupole_coupling_size_MHz": 0.185, "highest_NQR_line_MHz": 0.142}, "H9": {"Vzz_1e21_V_per_m2": 2.82, "asymmetry": 0.07, "isotope": "2H", "quadrupole_coupling_size_MHz": 0.195, "highest_NQR_line_MHz": 0.15}, "H10": {"Vzz_1e21_V_per_m2": 2.87, "asymmetry": 0.04, "isotope": "2H", "quadrupole_coupling_size_MHz": 0.198, "highest_NQR_line_MHz": 0.151}, "H11": {"Vzz_1e21_V_per_m2": 2.57, "asymmetry": 0.06, "isotope": "2H", "quadrupole_coupling_size_MHz": 0.178, "highest_NQR_line_MHz": 0.136}, "H12": {"Vzz_1e21_V_per_m2": 2.89, "asymmetry": 0.07, "isotope": "2H", "quadrupole_coupling_size_MHz": 0.2, "highest_NQR_line_MHz": 0.153}, "H13": {"Vzz_1e21_V_per_m2": 2.57, "asymmetry": 0.06, "isotope": "2H", "quadrupole_coupling_size_MHz": 0.178, "highest_NQR_line_MHz": 0.136}, "H14": {"Vzz_1e21_V_per_m2": 2.7, "asymmetry": 0.07, "isotope": "2H", "quadrupole_coupling_size_MHz": 0.187, "highest_NQR_line_MHz": 0.144}, "S": {"Vzz_1e21_V_per_m2": 21.4, "asymmetry": 0.21, "isotope": "33S", "quadrupole_coupling_size_MHz": 36.0, "highest_NQR_line_MHz": 18.1}}}, "structure": {"cell": {"a": 7.349, "b": 9.634, "c": 12.337, "alpha": 85.67, "beta": 73.87, "gamma": 69.6}, "sites": [["Cu", "2i", 0.1626, 0.0887, 0.1516], ["C", "2i", 0.0134, 0.5219, 0.7662], ["C", "2i", 0.0517, 0.2352, 0.484], ["C", "2i", 0.0775, 0.8926, 0.3495], ["C", "2i", 0.0783, 0.1163, 0.5563], ["C", "2i", 0.0797, 0.3699, 0.748], ["C", "2i", 0.0829, 0.5741, 0.843], ["C", "2i", 0.1369, 0.6542, 0.4907], ["C", "2i", 0.1415, 0.7042, 0.9546], ["C", "2i", 0.1815, 0.9152, 0.6522], ["C", "2i", 0.2097, 0.2713, 0.8057], ["C", "2i", 0.2158, 0.474, 0.8994], ["C", "2i", 0.2658, 0.782, 0.3256], ["C", "2i", 0.2801, 0.3214, 0.8832], ["C", "2i", 0.2933, 0.6627, 0.3971], ["C", "2i", 0.3927, 0.5126, 0.0372], ["C", "2i", 0.4024, 0.9285, 0.9266], ["C", "2i", 0.4434, 0.9543, 0.4845], ["N", "2i", 0.0078, 0.0199, 0.2914], ["N", "2i", 0.0392, 0.7172, 0.8798], ["N", "2i", 0.242, 0.9911, 0.5596], ["N", "2i", 0.25, 0.5614, 0.97], ["N", "2i", 0.2866, 0.9734, 0.0142], ["H", "2i", 0.0265, 0.3267, 0.6892], ["H", "2i", 0.0928, 0.4023, 0.2752], ["H", "2i", 0.1717, 0.2419, 0.4115], ["H", "2i", 0.1403, 0.7953, 1.0011], ["H", "2i", 0.1634, 0.5593, 0.5448], ["H", "2i", 0.2547, 0.153, 0.7911], ["H", "2i", 0.282, 0.8129, 0.6753], ["H", "2i", 0.3505, 0.5975, 0.1023], ["H", "2i", 0.3765, 0.2442, 0.9297], ["H", "2i", 0.3849, 0.7901, 0.2533], ["H", "2i", 0.3824, 0.4106, 0.0795], ["H", "2i", 0.4385, 0.5741, 0.38], ["H", "2i", 0.4335, 0.9749, 0.3976], ["H", "2i", 0.4774, 0.1639, 0.5094], ["S", "2i", 0.4302, 0.1345, 0.1939]], "relaxed_in": "r²SCAN+rVV10", "starting_structure": "a measured one from the Crystallography Open Database"}, "ground_state": {"method": "r²SCAN+rVV10", "program": "dft", "energy_above_hull_meV_per_atom": 193, "magnetic_order": "none"}, "notes_on_the_results": {"notes": ["By Löwdin's projections, Cu's d orbitals hold 9.74 electrons, and dxy + dx²−y² − (dxz + dyz)/2 − dz² is −0.02, with z along the axis of Vzz. These counts move charge from anions to cations, so they compare only between sites with like neighbours, and to about 0.03 electron. A positive imbalance makes Vzz more positive, but uneven p orbitals, which aren't counted, often outweigh it."]}, "run_times": {"this_property": ["r²SCAN+rVV10 single point with electric field gradients (76 atoms, 60 k-points): 37 s on 16 vCPUs (AMD EPYC).", "r²SCAN+rVV10 single point (76 atoms, 60 k-points): 71 s on 16 vCPUs (AMD EPYC).", "Together these used 29 vCPU-minutes."]}}